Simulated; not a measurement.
{"formula": "Ca2Au4ZnSi3", "space_group": "P-4m2", "property": "plasma frequency and Fermi velocity", "method": {"name": "r²SCAN", "program": "The DFT code and BoltzTraP2 26.3.1", "known_error": "In our tests on 28 metals, its plasma frequencies missed the measured ones by 13% in the median and were mostly too high, most of all in the magnets Fe and FeSn, at 1.7 and 2.6 times the measured."}, "notes": ["BoltzTraP2 interpolated the bands from 276 irreducible k-points. The sums over the Fermi surface are at 300 K, without spin–orbit coupling. The plasma frequency is Drude's, unscreened. All electrons are taken to have one mean free path λ, which isn't calculated. Correlations that make electrons heavier are left out."], "values": {"plasma_frequency_eV": 5.39, "rms_fermi_velocity_1e5_m_per_s": 7.72, "resistivity_times_mean_free_path_1e-16_ohm_m2": 13.6, "lowest_plasma_frequency_eV": 5.11, "highest_plasma_frequency_eV": 5.53, "resistivity_times_mean_free_path_along_best_axis_1e-16_ohm_m2": 12.3, "resistivity_times_mean_free_path_along_worst_axis_1e-16_ohm_m2": 17.0}, "structure": {"cell": {"a": 4.29, "c": 10.37}, "sites": [["Ca", "2g", 0, 0.5, 0.2474], ["Au", "1a", 0, 0, 0], ["Au", "1b", 0.5, 0.5, 0], ["Au", "2g", 0, 0.5, 0.6343], ["Zn", "1c", 0.5, 0.5, 0.5], ["Si", "1d", 0, 0, 0.5], ["Si", "2g", 0, 0.5, 0.8668]], "relaxed_in": "r²SCAN", "starting_structure": "a calculated one from the Alexandria database"}, "ground_state": {"method": "r²SCAN", "program": "dft", "energy_above_hull_meV_per_atom": 6, "magnetic_order": "none"}, "notes_on_the_results": {"notes": ["The plasma frequency is 5.53 eV in the ab plane and 5.11 along c, with a root mean square of 5.39. On their own k-mesh, these sums have 0.36 states per eV and atom at the Fermi level.", "The resistivity times λ is 12.3 × 10⁻¹⁶ Ω m² in the ab plane and 17.0 along c, with a harmonic mean of 13.6."]}, "run_times": {"this_property": ["r²SCAN single point with band energies (10 atoms, 256 k-points, bands at 50 k-points): 26 s on 4 vCPUs (AMD EPYC).", "r²SCAN single point with band energies, 4 runs (10 atoms, 256 k-points): from 11 s (bands at 126 k-points) to 32 s (bands at 320 k-points) on 16 vCPUs (AMD EPYC), summing to 79 s.", "BoltzTraP2, band interpolation and Boltzmann transport, 3 runs (10 atoms, 6 bands): from 6 s (50 irreducible k-points) to 8 s (276 irreducible k-points) on 4 vCPUs (AMD EPYC), summing to 22 s.", "Together these used 24 vCPU-minutes."]}}